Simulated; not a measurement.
{"formula": "AsP", "space_group": "C2/m", "property": "point defect", "of": {"defect": "As vacancy"}, "method": {"name": "r²SCAN+rVV10 supercell at one k-point, searched from several starting structures in PBEsol, corrected for its size, and set against HSE06's band edges", "program": "VASP 6.6.1, with our DFT code for the band edges and the permittivity, and pydefect 0.10.1 for the correction", "known_error": "This sort of defect wasn't checked systematically, but donors' levels deeper than 0.1 eV were 0.4 eV from measured ones on average, and anion vacancies' 0.6 eV; formation energies were 0.5 eV off for Schottky and Frenkel pairs, nearly all in halides, and a like calculation of neutral oxygen vacancies was 0.8 eV off; those tests had no host whose gap r²SCAN closes."}, "notes": ["Charges from +1 to −3 were calculated, in a supercell of 48 atoms whose images lie 11.0 Å apart. There, at one mean-value k-point, away from Γ, VASP relaxed 24 defect structures with PBEsol, and then, with r²SCAN+rVV10, the best at each charge that the defect held. A relaxation stops, often at its first step in the second functional, once it is predicted to gain under 4 meV more in the first or 8 meV in the second, and that gain is counted. One that runs out of steps may have up to 50 meV left. The size correction (after Kumagai and Oba) uses a static permittivity of 5.8 to 10.9 by axis, from our DFT code's perturbation theory with r²SCAN. That functional gives this crystal next to no gap, so the permittivity is a rough one, from a coarse k-mesh that avoids the points of high symmetry, and with the response to a field in HSE06.", "At the higher charges, the vacancy's holes can bond the anions around it in many ways. So further starting structures brought those anions together, or moved one towards the empty site. The most promising new structures, if any, were also relaxed in r²SCAN+rVV10, and count where it finds them clearly lower. A still lower one isn't ruled out."], "caution": "Some of these results are doubtful; see the notes after them.", "structure": {"cell": {"a": 10.958, "b": 3.417, "c": 5.94, "beta": 122.3}, "sites": [["As", "4i", 0.1722, 0, 0.338], ["P", "4i", 0.3127, 0, 0.143]], "relaxed_in": "r²SCAN+rVV10", "starting_structure": "a calculated one from the Alexandria database"}, "values": {"host_band_gap_eV": 0.27, "stable_charges": [0, -1], "transition_levels": [{"charges": "0/-1", "above_valence_band_eV": 0.07, "below_conduction_band_eV": 0.2, "kind": "shallow acceptor"}], "formation_energy_with_fermi_level_at_valence_band_top_eV": {"0": 1.32, "-1": 1.39, "-2": 2.25}, "formation_energy_with_fermi_level_in_mid_gap_eV": 1.25, "growth_for_these_energies": {"favours_the_defect": "most", "chemical_potentials_from_elements_at_0_K_eV": {"As": 0.0}, "in_equilibrium_with": ["the phases into which the crystal would decompose, in its place", "elemental As"]}}, "ground_state": {"method": "r²SCAN+rVV10", "program": "our DFT code", "energy_above_hull_meV_per_atom": 56, "magnetic_order": "none"}, "notes_on_the_results": {"notes": ["Aligned by the mean electrostatic potential, HSE06's valence-band top lies 0.17 eV below r²SCAN+rVV10's, and its conduction-band bottom 0.20 eV above r²SCAN+rVV10's, whose bands overlap by 0.10 eV with the supercell's settings. Since its bands meet or nearly do, r²SCAN+rVV10's edges needn't be the same states as HSE06's, so whatever rests on them is rough. Unless it is said below, a deep level stays put while those edges move, so its depth changes by that edge's shift.", "The level (0/−1) is shallow: no deeper state of its hole was found by a search that began in PBEsol, and a hydrogen-like model with a calculated band mass of 0.39 free-electron masses binds it by roughly 0.069 eV.", "At a charge of −1, its nearest P (at first 2.37 Å away) moves about 0.4 Å outwards, and its 2 nearest As (at first 2.45 Å away) move about 0.25 Å inwards, and two As have formed a bond of 2.61 Å.", "These energies put the crystal 56 meV per atom above its competing phases of other formulas, so it is taken as level with them, which narrows the chemical potentials' range or fixes them.", "With the Fermi level at the valence-band top, the formation energy is 3.78 eV at a charge of −3. By these runs that charge is never stable, and in a larger cell the defect may not keep it.", "No growth is in equilibrium with so unstable a crystal. Its own atoms' chemical potentials are on average 0.06 eV higher than those that are used, and one element's may be many times that, which would shift the formation energies, but not the levels.", "With so narrow a gap in r²SCAN the bands are far from parabolic, so the band mass is rough, and so is a shallow level's depth.", "The remaining notes are on the crystal's structure and ground state.", "Another structure of this formula, one from the Materials Project in space group C2/m too but with its atoms arranged differently, lies 31 meV per atom below the crystal.", "The ground state's bands, in r²SCAN+rVV10, touch or overlap only slightly, and that functional can close a real gap."]}, "run_times": {"this_property": ["Our DFT code, r²SCAN single point, 2 runs (4 atoms): 4 s (108 k-points) and 8 s (384 k-points) on 4 vCPUs (AMD EPYC).", "Our DFT code, r²SCAN single point (4 atoms, 2,304 k-points): 10 s on 16 vCPUs (AMD EPYC).", "Our DFT code, r²SCAN single point with band energies, 2 runs (4 atoms, 560 k-points): 8 s (bands at 614 k-points) and 15 s (bands at 2,242 k-points) on 16 vCPUs (AMD EPYC).", "Our DFT code, r²SCAN single point with band energies, 3 runs (4 atoms): from 7 s (225 k-points, bands at 4 k-points) to 11 s (560 k-points, bands at 30 k-points) on 4 vCPUs, summing to 27 s.", "Our DFT code, HSE06 single point with band energies, 4 runs (4 atoms, 189 k-points): from 63 s (bands at 5 k-points) to 99 s (bands at 11 k-points) on 16 vCPUs (Intel Xeon), summing to 5.5 min.", "Our DFT code, r²SCAN DFPT permittivity and Born charges with their ground state (4 atoms, 108 k-points): 3.5 min on 4 vCPUs (Intel Xeon).", "Our DFT code, HSE06 DFPT permittivity and Born charges with their ground state (4 atoms, 108 k-points): 27 min on 16 vCPUs (Intel Xeon).", "Our DFT code, r²SCAN DFPT Γ-point phonons with their ground state (4 atoms, 108 k-points): 15 s on 16 vCPUs (Intel Xeon).", "pydefect, finite-size charge corrections, 27 runs: 2 to 5 s each on 4 vCPUs (AMD EPYC), summing to 83 s.", "Its runs, timed or not, include those on the perfect crystal, and any on an element, but not those behind its hull of competing phases."]}}